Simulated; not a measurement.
{"formula": "Ca3BiAs", "space_group": "Pmmn", "property": "Seebeck coefficient against doping and temperature", "of": {"carriers": "electrons"}, "method": {"name": "Boltzmann equation at a constant relaxation time, on HSE06's bands with spin–orbit coupling, as our own script fitted them to its levels and r²SCAN's", "program": "The DFT code and BoltzTraP2 26.3.1", "known_error": "In our tests on 16 doped crystals with gaps under 1 eV in r²SCAN, it missed 66 measured coefficients by 20 μV/K in the median, and nine in ten by under 70. Our checks add no k-points between the lines that a note describes, so a value can occasionally be off by several times what they show, above all where many bands cross near an edge, as in a supercell."}, "notes": ["Each mass is that of one parabolic band with as many electrons and the same conductivity or Seebeck coefficient. Those are of the electrons alone, and count the undoped crystal's own among them.", "The values without an axis are for grains of all orientations side by side.", "While one sign of carrier conducts, the coefficient depends on how the relaxation time changes with energy, and not on its length. The second set of values has scattering in proportion to the density of states, which in doped crystals missed measurements by more, nearly always falling short, and sometimes had the wrong sign.", "The highest power factor is sought among the dopings of 10¹⁷ to 10²¹ per cm³ that give the coefficient the carriers' own sign, and leave the Fermi level within 0.5 eV of the gap.", "Doping only moves the Fermi level in the static crystal's bands, which is crude at 10²¹ per cm³. Phonon drag and polarons are left out, and whether the crystal can be so doped or so heated isn't calculated.", "The remaining notes are on the crystal's structure and ground state.", "Without spin–orbit coupling, the gap in r²SCAN+rVV10 of a compound of Pb, Bi or Po can be far wider than the real one, as it is in PbTe and Bi₂Te₃.", "With spin–orbit coupling a gap in r²SCAN+rVV10 is usually too narrow, so it needn't be nearer the real one than the gap without."], "caution": "Some of these results are doubtful; see the notes after them.", "values": {"net_doping_per_cm3": [1e+18, 1e+19, 1e+20, 1e+21], "seebeck_coefficient_microvolt_per_K": {"300 K": [-459, -278, -159, -49], "600 K": [-624, -428, -247, -92], "900 K": [-539, -490, -300, -125]}, "seebeck_coefficient_with_scattering_by_density_of_states_microvolt_per_K": {"300 K": [-351, -161, -26, -31], "600 K": [-483, -288, -121, -54], "900 K": [-426, -371, -191, -74]}, "seebeck_coefficient_by_axis_microvolt_per_K": {"a": {"300 K": [-435, -252, -139, -49], "600 K": [-603, -408, -232, -91], "900 K": [-493, -478, -290, -124]}, "b": {"300 K": [-439, -254, -130, -32], "600 K": [-587, -392, -213, -78], "900 K": [-146, -454, -275, -122]}, "c": {"300 K": [-495, -314, -182, -51], "600 K": [-648, -452, -263, -94], "900 K": [-680, -504, -309, -126]}}, "conductivity_over_relaxation_time_1e18_per_ohm_m_s": {"300 K": [0.059, 0.57, 4.9, 38], "600 K": [0.046, 0.46, 4.4, 36], "900 K": [0.053, 0.4, 3.9, 33]}, "conductivity_over_relaxation_time_by_axis_1e18_per_ohm_m_s": {"a": {"300 K": [0.082, 0.77, 5.6, 36], "600 K": [0.052, 0.52, 4.7, 35], "900 K": [0.057, 0.42, 4.0, 33]}, "b": {"300 K": [0.026, 0.25, 1.8, 8.7], "600 K": [0.016, 0.16, 1.4, 8.3], "900 K": [0.022, 0.12, 1.1, 8.0]}, "c": {"300 K": [0.069, 0.7, 7.4, 68], "600 K": [0.071, 0.71, 7.1, 64], "900 K": [0.081, 0.67, 6.6, 60]}}, "undoped_seebeck_coefficient_microvolt_per_K": {"600 K": -201, "900 K": -201}, "undoped_seebeck_coefficient_with_scattering_by_density_of_states_microvolt_per_K": {"600 K": -244, "900 K": -124}, "undoped_seebeck_coefficient_by_axis_microvolt_per_K": {"a": {"600 K": -131, "900 K": -101}, "b": {"600 K": 514, "900 K": 353}, "c": {"600 K": -978, "900 K": -723}}, "undoped_conductivity_over_relaxation_time_1e18_per_ohm_m_s": {"600 K": 0.00088, "900 K": 0.032}, "undoped_conductivity_over_relaxation_time_by_axis_1e18_per_ohm_m_s": {"a": {"600 K": 0.001, "900 K": 0.037}, "b": {"600 K": 0.00078, "900 K": 0.025}, "c": {"600 K": 0.00081, "900 K": 0.034}}, "undoped_carriers_of_each_sign_per_cm3": {"600 K": 1.1e+16, "900 K": 4.9e+17}, "fermi_level_above_the_conduction_band_bottom_eV": {"300 K": [-0.06, 0.0, 0.09, 0.25], "600 K": [-0.21, -0.09, 0.04, 0.24], "900 K": [-0.38, -0.21, -0.03, 0.21]}, "conductivity_mass_in_electron_masses": {"300 K": [0.48, 0.49, 0.57, 0.75], "600 K": [0.61, 0.61, 0.64, 0.79], "900 K": [0.7, 0.7, 0.72, 0.84]}, "seebeck_mass_in_electron_masses": {"300 K": [0.77, 0.85, 1.4, 1.7], "600 K": [1.4, 1.4, 1.5, 1.6], "900 K": [1.5, 1.5, 1.6, 1.6]}, "highest_power_factor_over_relaxation_time_1e10_W_per_m_K2_s": {"300 K": 15, "600 K": 36, "900 K": 55}, "doping_at_that_power_factor_per_cm3": {"300 K": 2e+20, "600 K": 4e+20, "900 K": 6e+20}, "seebeck_coefficient_at_that_power_factor_microvolt_per_K": {"300 K": -116, "600 K": -148, "900 K": -160}, "gap_of_these_bands_eV": 0.9}, "structure": {"origin_choice": 2, "cell": {"a": 4.583, "b": 7.231, "c": 9.14}, "sites": [["Ca", "2a", 0.25, 0.25, 0.0728], ["Ca", "4e", 0.25, 0.0098, 0.6611], ["Bi", "2b", 0.25, 0.75, 0.1514], ["As", "2a", 0.25, 0.25, 0.3951]], "relaxed_in": "r²SCAN+rVV10", "starting_structure": "a calculated one from the Alexandria database"}, "ground_state": {"method": "r²SCAN+rVV10", "program": "dft", "energy_above_hull_meV_per_atom": 0, "magnetic_order": "none"}, "notes_on_the_results": {"notes": ["The bands are r²SCAN's, corrected by a fit to HSE06's own levels at 38 k-points. Near the edges the fit misses a point that is left out of it by about 5 meV, on average.", "The bands have a gap of 0.90 eV, against a gap of 0.75 eV in r²SCAN with spin–orbit coupling. HSE06 was made self-consistent on a thin k-mesh, which can widen a narrow gap by about 0.05 eV.", "Within 0.3 eV of their bottom, the conduction bands have minima at Γ (one valley), at the zone-boundary point k = (0.5, 0.5, 0.5) (one valley, shared by 2 bands, 0.09 eV higher) and at Γ (one valley, 0.29 eV higher). Here k is in the reciprocal axes of the conventional cell. Valleys with a barrier of under 15 meV between them count as one. Where two bands cross, the interpolation can make the crossing look like a valley.", "The sums count the calculated bands' states within 1.2 eV of the band edges, with BoltzTraP2's limit on the Fermi function's argument (fd._FD_XMAX) set to 60. For the second set, our script finds the mean squared velocity at each energy in bins of 0.005 meV, on up to eight randomly shifted k-meshes.", "BoltzTraP2 interpolated the bands from 1,008 k-points that symmetry leaves distinct, and misses further points near the edges by about 1 meV. The crystal's lattice planes lie up to 9.1 Å apart, so each k-point near a band edge was put on a line of 16 across the zone, at right angles to those planes. As a check, the sums were repeated with lines of half as many, and with a Fourier series that is smoother from one line to the next, each time with other random shifts. That changes the given tables of Seebeck coefficients and conductivities by 1% or less, with a coefficient's size taken as at least 86 μV/K and at most 500.", "The undoped crystal's own electrons and holes change the coefficient by 10 μV/K or more up to 10¹⁸ per cm³ at 900 K, and the second set's often at heavier doping and lower temperature too. Those values hang on the gap, and on giving electrons and holes the same relaxation time.", "The undoped values hang on the gap, and the coefficient above all on the assumption that electrons and holes have the same relaxation time. At 600 K they hold only for a perfect crystal, since a real one's defects can outnumber so few carriers. At 300 K so few carriers cross the gap that they aren't given."]}, "run_times": {"this_property": ["r²SCAN single point, 2 runs (10 atoms): 8 s (36 k-points) and 17 s (120 k-points) on 4 vCPUs (AMD EPYC).", "r²SCAN single point with band energies (10 atoms, 90 k-points, bands at 104 k-points): 16 s on 16 vCPUs (AMD EPYC).", "r²SCAN single point with band energies (10 atoms, 90 k-points, bands at 4 k-points): 14 s on 4 vCPUs (AMD EPYC).", "r²SCAN+SOC single point with band energies, 5 runs (10 atoms, 60 k-points): from 12 s (bands at 8 k-points) to 34 s (bands at 73 k-points) on 16 vCPUs (AMD EPYC), summing to 1.9 min.", "Gaussian-process model of a hybrid's correction to the bands, 3 runs: 1 to 2 s each on 4 vCPUs (AMD EPYC), summing to 5 s.", "HSE06+SOC single point with band energies, 2 runs (10 atoms, 18 k-points, light settings): 87 s (bands at 12 k-points) and 2.1 min (bands at 18 k-points) on 16 vCPUs (AMD EPYC).", "r²SCAN+SOC single point with band energies, 7 runs (10 atoms, 60 k-points): from 65 s to 4.7 min (both of those: bands at 117 k-points) on 16 vCPUs (Intel Xeon), summing to 19 min.", "BoltzTraP2, band interpolation and Boltzmann transport, 3 runs (10 atoms, 8 bands): from 7 s (530 irreducible k-points) to 16 s (1,008 irreducible k-points) on 4 vCPUs, summing to 31 s.", "BoltzTraP2, band interpolation and search for valleys (10 atoms, 8 bands, 198 irreducible k-points): 3 s on 4 vCPUs (Intel Xeon).", "Together these used 6.7 vCPU-hours."]}}